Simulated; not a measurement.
{"material": "amorphous Ta₅₁Si₃₄Hf₁₅ oxide", "nominal_atomic_percent": {"Hf": 4.61, "O": 69.28, "Si": 10.45, "Ta": 15.67}, "how_its_cells_were_made": "The learned potential PET-MAD-S 1.6 cooled 6 melts of about 102 atoms (starting temperature 4300 to 4500 K) at 95 to 99 K/ps, with its pressure corrected to DFT's, to 45% of their starting temperature, and then to 300 K in a few ps. VASP, in r²SCAN+rVV10 without spin, then relaxed each glass's atoms and volume at 0 K. Springs kept the hot anions from pairing. So fast a quench leaves more disorder than a real glass has, and the composition may really crystallise or unmix.", "cell": "Number 2 of 6. One cell's values scatter about the glass's.", "atoms_in_the_cell": {"Hf": 4, "O": 70, "Si": 11, "Ta": 16}, "structure": {"method": "A learned potential's quench, last relaxed in r²SCAN+rVV10 by our DFT code.", "cubic_cell_side_angstrom": 11.127, "positions_angstrom": {"Hf": [[4.34, 2.15, 2.92], [2.95, 9.45, 8.16], [8.33, 5.5, 2.63], [5.12, 0.6, 7.88]], "O": [[11.02, 1.33, 10.66], [6.25, 9.53, 0.07], [10.17, 9.17, 9.43], [9.97, 3.66, 9.83], [10.21, 5.34, 7.67], [4.64, 7.6, 5.19], [6.93, 3.17, 5.97], [5.34, 8.25, 2.67], [1.48, 6.78, 1.35], [6.79, 10.41, 8.75], [6.13, 5.45, 2.06], [8.51, 7.03, 9.61], [6.67, 0.72, 6.72], [6.68, 9.17, 5.26], [3.22, 0.19, 6.92], [7.24, 10.56, 2.38], [4.86, 0.44, 2.18], [7.34, 6.92, 4.03], [3.55, 5.98, 3.64], [3.75, 5.45, 0.83], [8.33, 4.18, 4.0], [7.89, 4.58, 8.57], [2.71, 7.98, 6.74], [5.15, 3.27, 0.59], [9.52, 10.59, 1.06], [1.0, 5.2, 3.22], [10.62, 1.99, 2.25], [9.73, 8.06, 0.59], [0.63, 9.88, 0.18], [5.91, 7.87, 9.21], [2.9, 3.35, 2.41], [3.44, 4.9, 6.35], [8.51, 1.92, 0.92], [4.41, 10.17, 9.41], [5.93, 3.03, 3.56], [3.61, 1.58, 4.64], [10.06, 11.0, 3.61], [9.84, 6.64, 2.98], [4.21, 10.17, 4.73], [0.03, 6.73, 10.07], [3.66, 9.68, 0.92], [1.03, 5.8, 5.93], [9.23, 0.42, 8.83], [5.38, 1.67, 9.53], [3.41, 3.43, 9.65], [0.32, 2.12, 4.93], [0.1, 8.97, 2.53], [1.68, 7.75, 4.28], [1.92, 10.76, 9.54], [9.64, 2.91, 7.35], [7.25, 6.79, 7.02], [5.66, 5.25, 4.99], [2.33, 8.03, 9.39], [1.31, 2.88, 7.49], [9.44, 0.62, 6.15], [6.15, 5.5, 10.63], [1.92, 5.5, 8.65], [0.78, 3.91, 0.67], [8.04, 1.61, 3.9], [0.37, 7.52, 7.71], [9.8, 7.06, 5.67], [4.86, 9.47, 7.15], [8.68, 9.2, 6.86], [0.43, 0.28, 7.74], [3.38, 1.37, 0.11], [1.74, 0.42, 2.05], [4.34, 2.71, 7.23], [9.18, 4.46, 1.2], [5.45, 5.2, 8.03], [1.64, 10.98, 4.76]], "Si": [[10.88, 6.42, 6.7], [7.34, 2.96, 4.39], [5.25, 4.93, 0.7], [5.87, 9.42, 9.62], [4.37, 2.43, 10.51], [9.87, 7.73, 10.13], [5.11, 9.13, 5.6], [9.42, 4.14, 8.4], [10.53, 9.36, 1.15], [3.13, 0.17, 5.27], [1.22, 6.94, 9.0]], "Ta": [[5.57, 9.89, 1.77], [10.16, 2.99, 0.48], [8.0, 7.76, 5.72], [10.9, 1.72, 6.68], [0.53, 7.11, 2.9], [2.68, 6.67, 5.44], [8.23, 10.93, 7.37], [2.02, 4.85, 1.69], [0.48, 0.83, 3.49], [10.98, 10.96, 9.56], [2.4, 10.88, 0.4], [5.41, 4.17, 6.5], [8.71, 0.69, 2.33], [6.89, 6.19, 9.0], [2.71, 3.93, 7.95], [5.33, 6.53, 3.6]]}}, "density": {"method": "The volume that VASP's r²SCAN+rVV10 gave after the learned potential's quench.", "known_error": "It was 4% from the measured density (root mean square) in 45 oxide glasses and dense films.", "g_per_cm3": 6.07}, "thermal_conductivity": {"method": "Calculated by the harmonic theory of Allen and Feldman, in r²SCAN+rVV10 without spin, by our plane-wave PAW DFT code. That relaxed the cell's atoms again at its volume, to 0.003 eV/Å, and found its force constants by perturbation theory, at 500 eV and Γ. They were interpolated to 4×4×4 wavevectors, with the long-ranged forces of the Born charges. A mode's diffusivity sums its couplings to the others by the heat flux, and we gave that sum's delta function a Gaussian's standard deviation of 1.2 meV, which is four spacings of the lower half of the modes. The modes have Bose–Einstein statistics, and the structure is frozen at every temperature. Anharmonicity, the long free paths of sound waves, any electrons' heat and a film's interfaces are left out.", "known_error": "It usually reads low, and it failed its check on films. For about 55 bulk oxide glasses at room temperature, it gave a median 0.8 of the measured value, and 0.65 to 1.1 for eight in ten. About a quarter of those were measured as diffusivities, which we multiplied by our own heat capacities. For 19 oxide and nitride films the median was 0.8 too, but that range was 0.5 to 1.6, and it predicted the changes between one laboratory's films no better than assuming none. In–Zn and In–Ga–Zn oxides read 0.45 to 0.75, and no oxide of Hf or Zr could be checked. Other temperatures are nearly unchecked, and the cold values can be much lower still, as Si₃N₄'s was at 100 K.", "at_300_k_w_per_m_k": 0.651, "along_x_y_and_z_at_300_k_w_per_m_k": [0.686, 0.681, 0.585], "by_temperature_w_per_m_k": {"100 K": 0.352, "150 K": 0.467, "200 K": 0.547, "250 K": 0.606, "300 K": 0.651, "400 K": 0.714, "500 K": 0.754, "600 K": 0.78}}, "dielectric_response": {"method": "Perturbation theory in r²SCAN+rVV10 by our DFT code, on a shifted 2×2×2 mesh, with the ions' part from the harmonic modes at Γ. One soft mode can dominate that part in a cell.", "known_error": "These weren't themselves checked against measurements. In 356 oxide cells both constants were a median 2% above those of a method in VASP, whose static constant erred by about 25% against measured oxides. That one was 1.6 to 1.8 times too high for five of nine films with much La or Zr, and only 0.4 to 0.6 of the four highest measured constants, those of Nb₂O₅, SrTa₂O₆, LaLuO₃ and a bismuth borate.", "electronic_dielectric_constant": 3.57, "static_dielectric_constant": 12.4, "mean_born_charges_e": {"Hf": 4.85, "O": -2.21, "Si": 3.78, "Ta": 5.87}}, "run_times": ["r²SCAN+rVV10 relaxation, perturbation theory with a field and Allen–Feldman sums in our DFT code (101 atoms): 563 s on 16 vCPUs (AMD EPYC)."]}